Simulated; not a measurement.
{"formula": "RbHg2GaF8", "space_group": "P-1", "property": "band gap", "method": {"name": "HSE06, without phonons or spin–orbit coupling, but for the values that name the coupling", "program": "dft"}, "notes": ["HSE06's band edges were sought on its k-mesh, at points where the ground state's bands lie at or near their edges, and where its own levels pointed to a narrower gap. So a place that symmetry doesn't fix is usually taken from those bands, and is only rough.", "The change that spin–orbit coupling makes to the gap is from HSE06 made self-consistent with it.", "Coordinates of k are in the reciprocal axes of the conventional cell."], "caution": "The crystal's structure or ground state is in some doubt; see the notes after the results.", "structure": {"cell": {"a": 5.303, "b": 5.263, "c": 7.099, "alpha": 64.93, "beta": 86.04, "gamma": 81.93}, "sites": [["Rb", "1a", 0, 0, 0], ["Hg", "2i", 0.4703, 0.3828, 0.2842], ["Ga", "1b", 0, 0, 0.5], ["F", "2i", -0.0215, 0.6951, 0.7586], ["F", "2i", 0.237, 0.7549, 0.4196], ["F", "2i", 0.2861, 0.1062, 0.5884], ["F", "2i", 0.4814, 0.2581, 0.9904]], "relaxed_in": "r²SCAN", "starting_structure": "a calculated one from the Alexandria database"}, "values": {"band_gap_eV": 4.06, "gap_type": "indirect", "valence_top_at": "near k = (0.29, 0, −0.37)", "conduction_bottom_at": "Γ", "least_direct_gap_eV": 4.12, "least_direct_gap_at": "Γ", "band_gap_with_spin_orbit_eV": 4.03, "least_direct_gap_with_spin_orbit_eV": 4.11}, "ground_state": {"method": "r²SCAN", "program": "dft", "energy_above_hull_meV_per_atom": 57, "band_gap_eV": 2.73, "band_gap_with_spin_orbit_eV": 2.7, "magnetic_order": "none"}, "notes_on_the_results": {"notes": ["The remaining notes are on the crystal's structure and ground state.", "The crystal's relaxation moved far from the starting structure."], "on_the_method": {"known_error": "In our tests on ten ionic halides to which it gave 4 to 6 eV, HSE06 was 1.1 to 2.6 eV narrower than the measured band gap."}}, "run_times": {"this_property": ["HSE06 single point with band energies, 2 runs (12 atoms): 10 s (24 k-points, bands at 1 k-point) and 31 s (60 k-points, bands at 7 k-points) on 16 vCPUs (Intel Xeon).", "HSE06+SOC single point with band energies (12 atoms, 24 k-points, bands at 1 k-point): 72 s on 16 vCPUs (Intel Xeon).", "Together these used 30 vCPU-minutes."]}}